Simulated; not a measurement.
{"formula": "LuTaO4", "space_group": "C2/c", "property": "point defect", "of": {"defect": "N on O's site", "site": ["O", "8f", 0.246, 0.4684, 0.2173]}, "method": {"name": "r²SCAN supercell at one k-point, searched from several starting structures in PBEsol, relaxed in VASP, given its energies by single points in our DFT code, corrected for its size, and set against HSE06's band edges", "program": "VASP 6.6.1 for the supercells' structures, with our DFT code for their energies, our DFT code for the band edges and the permittivity, and pydefect 0.10.1 for the correction", "known_error": "Twenty-four acceptors' levels were 0.26 eV from measured ones on average, and mostly too deep; formation energies were 0.5 eV off for Schottky and Frenkel pairs, nearly all in halides, and a like calculation of neutral oxygen vacancies was 0.8 eV off. All those tests but the oxygen vacancies' had VASP's energies for the supercells, and not our DFT code's. The cells weren't relaxed again in our DFT code, which would usually change the energies only slightly. A capture's relaxation and emission peak are more sensitive to that."}, "notes": ["No charge more positive than +3 was calculated, though it may reach one, so a level may be missing, and the formation energy too high. Only the nearest neighbours are listed, so longer bonds may be left out. In such a compound of Ta, HSE06's gap may be too wide as well as too narrow, and the levels' depths err with it. The edges' error also passes into the formation energies of charged states, and of those with a shallow or localised carrier.", "The remaining notes are on the crystal's structure and ground state.", "In a wide-gap oxide of Ti, V, Nb, Ta, Mo or W, the gap in r²SCAN is typically 0 to 15% below the measured edge of absorption, by our tests."], "caution": "Some of these results are doubtful; see the notes after them.", "structure": {"cell": {"a": 6.918, "b": 10.831, "c": 5.025, "beta": 131.04}, "sites": [["Lu", "4e", 0, 0.1314, 0.25], ["Ta", "4e", 0, 0.6033, 0.25], ["O", "8f", 0.1612, 0.2887, 0.6608], ["O", "8f", 0.246, 0.4684, 0.2173]], "relaxed_in": "r²SCAN", "starting_structure": "a calculated one from the Materials Project"}, "values": {"host_band_gap_eV": 5.72, "stable_charges": null, "transition_levels": [{"charges": "+3/+2", "above_valence_band_eV": null, "below_conduction_band_eV": null}, {"charges": "+2/+1", "above_valence_band_eV": null, "below_conduction_band_eV": null}, {"charges": "+1/0", "above_valence_band_eV": null, "below_conduction_band_eV": null}, {"charges": "0/-1", "above_valence_band_eV": 1.84, "below_conduction_band_eV": 3.88}], "formation_energy_with_fermi_level_at_valence_band_top_eV": {"+3": null, "+2": null, "+1": null, "0": 2.51, "-1": 4.36}, "formation_energy_with_fermi_level_in_mid_gap_eV": 1.5, "growth_for_these_energies": {"favours_the_defect": "most", "chemical_potentials_from_elements_at_0_K_eV": {"N": -1.03, "O": -3.92}, "in_equilibrium_with": ["N₂ gas at 1000 K and 1 bar", "solid Lu₂O₃ from the Materials Project", "solid TaN from the Materials Project"]}, "unpaired_electrons": {"+3": null, "+2": null, "+1": 0, "0": 1, "-1": 0}, "capture_of_a_carrier": {"charge_before": 0, "captures": "electron", "zero_phonon_line_eV": 3.88, "relaxation_energy_eV": 1.21, "mean_phonon_energy_meV": 52, "huang_rhys_factor": null, "classical_barrier_to_nonradiative_capture_eV": null, "emission_peak_if_radiative_eV": 2.67, "emission_width_at_300_K_eV": 0.68}}, "ground_state": {"method": "r²SCAN", "program": "our DFT code", "energy_above_hull_meV_per_atom": 0, "magnetic_order": "none"}, "notes_on_the_results": {"notes": ["Charges from +3 to −1 were calculated, in a supercell of 60 atoms whose images lie 9.7 Å apart. There, at one mean-value k-point, away from Γ, VASP relaxed 17 defect structures with PBEsol, and then, with r²SCAN, the best at each charge that the defect held. A relaxation stops, often at its first step in the second functional, once it is predicted to gain under 4 meV more in the first or 8 meV in the second, and that gain is counted. One that runs out of steps may have up to 50 meV left. The size correction (after Kumagai and Oba) uses a static permittivity of 14 to 29 by axis. Of two sites it is on the one that is lowest at a charge of −1, by 0.32 eV in PBEsol. Its other charges were started only there, and on another site its levels may differ.", "Aligned by the mean electrostatic potential, HSE06's valence-band top lies 0.74 eV below r²SCAN's, and its conduction-band bottom 0.37 eV above r²SCAN's, whose gap is 4.60 eV with the supercell's settings. These values leave out spin–orbit coupling, which narrows the ground state's gap by 0.05 eV. Unless it is said below, a deep level stays put while those edges move, so its depth changes by that edge's shift.", "The formation energies and levels are from single points in our DFT code with r²SCAN, at the same k-point, on the structures that VASP relaxed: the perfect cell's and the defect's at charges of +3, +2, +1, 0 and −1. The elements' energies are our DFT code's too, as the chemical potentials are. The structures, the spins, the orbitals that decide which states count and the relaxation that follows a capture are VASP's. So are r²SCAN's own gap and band edges above, and the energy by which the perfect crystal traps a carrier, which therefore compares only roughly with the energies here.", "At a charge of −1, it has 2 Ta at 1.93 to 2.16 Å and 2 Lu at 2.28 to 2.35 Å, where O had 2 Ta at 1.94 to 2.33 Å and 2 Lu at 2.29 to 2.42 Å. At a charge of 0, with one unpaired electron and 61% of the atoms' spin on one N, it has 2 Ta at 1.99 to 2.28 Å and 2 Lu at 2.37 to 2.48 Å, where O had 2 Ta at 1.94 to 2.33 Å and 2 Lu at 2.29 to 2.42 Å. At a charge of +2, with one unpaired electron and 66% of the atoms' spin on one N, it has 1 O at 1.40 Å, 1 Ta at 2.10 Å and 1 Lu at 2.34 Å, where O had 2 Ta at 1.94 to 2.33 Å and 2 Lu at 2.29 to 2.42 Å (of which 1 Lu is now 3.33 Å away and 1 Ta is now 3.06 Å away), and lies 1.2 Å off the site. At a charge of +3, it has 1 O at 1.27 Å, 1 Ta at 2.13 Å and 1 Lu at 2.43 Å, where O had 2 Ta at 1.94 to 2.33 Å and 2 Lu at 2.29 to 2.42 Å (of which 1 Lu is now 3.70 Å away and 1 Ta is now 3.21 Å away), and lies 1.5 Å off the site.", "At a charge of +1 it or the atoms near it can rearrange, but the best such structure that was found misses being stable by 0.21 eV where it comes nearest: it has 1 O at 1.53 Å, 2 Ta at 2.08 to 2.34 Å and 2 Lu at 2.35 to 2.43 Å, where O had 2 Ta at 1.94 to 2.33 Å and 2 Lu at 2.29 to 2.42 Å, and lies 0.3 Å off the site, and one O atom has moved 0.9 Å towards the defect's site.", "At a charge of 0 the defect can capture an electron from the conduction-band bottom, which frees 3.88 eV. The atoms then move, by 3.3 amu^½ Å in mass-weighted distance, and give 1.21 eV to phonons, so the emission peaks at 2.67 eV. Of that relaxation, 0.38 eV is the correction for the cell's size, mostly for the ions' polarisation beyond it. The motion and its forces are only those within the cell. By the forces that set off that motion, the phonons' mean energy is 52 meV. That makes the band 0.59 eV wide at half its height in the cold, and 0.68 eV at 300 K. The classical barrier to capture and the Huang–Rhys factor are too sensitive to the small forces that were left on the initial structure to be given. Any error in HSE06's gap passes into these energies. Stiff modes rule the phonons' mean energy, so a Huang–Rhys factor made from it would be a lower bound. The electron is taken from its band's edge, though by this method it first traps itself in this crystal, by 0.64 eV, which would lower the zero-phonon line by as much. In our tests in GaN, this method's emission peaks were 0.15 to 0.9 eV too low.", "The closed shell at a charge of +1 came out unstable beside a stable open one, from whose structure it wasn't started. So a lower form or spin of it may have been missed, and its energy and levels aren't settled.", "These numbers aren't settled, and are only for information. With the Fermi level at the valence-band top, the formation energy came out at 0.96 eV at a charge of +1.", "N₂ and O₂ are taken as no richer than at 1000 K and 1 bar, and all else is at 0 K. With the Fermi level near enough to the valence-band top, or less than 1.36 eV below the conduction-band bottom, its energy is below zero, so it would form until it had pushed the Fermi level back.", "Another form of this crystal is 3 meV per atom lower, so this one may be unstable to a distortion that this supercell can't hold.", "With two or more holes, this defect may have a lower structure than the search found, since the atoms around it can then bond or move in more ways than were tried. So the values that this is likeliest to change aren't given, and the others are for the structures that were found."]}, "run_times": {"this_property": ["Our DFT code, r²SCAN single point, 7 runs: from 8 s (12 atoms, 75 k-points) to 79 s (60 atoms, 1 k-point, spin-polarised) on 4 vCPUs, summing to 5.6 min.", "Our DFT code, HSE06 single point with band energies (12 atoms, 45 k-points, bands at 4 k-points): 45 s on 16 vCPUs (AMD EPYC).", "Our DFT code, r²SCAN single point with band energies (12 atoms, 147 k-points, bands at 4 k-points): 12 s on 4 vCPUs (AMD EPYC).", "Our DFT code, r²SCAN DFPT Γ-point phonons, permittivity and Born charges with their ground state (12 atoms, 75 k-points, further k-points of its own for the field's response): 20 s on 16 vCPUs (AMD EPYC).", "pydefect, finite-size charge corrections, 20 runs: 2 to 5 s each on 4 vCPUs (AMD EPYC), summing to 56 s.", "Its runs, timed or not, include those on the perfect crystal, and any on an element, but not those behind its hull of competing phases."]}}